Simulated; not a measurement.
{"formula": "HfNiRhPt", "space_group": "Pmmm", "property": "Bader charges", "method": {"name": "r²SCAN, with Bader's analysis of the density", "program": "our DFT code", "known_error": "In our tests on over 100 crystals, our DFT code's and VASP's mean charges of an element differed by 0.01 e in the median, and by about 0.3 e at most, in perchlorates, where our DFT code's match a calculation with all the electrons."}, "notes": ["A Bader charge is not an oxidation state: in a salt it's usually smaller, and in an alloy it also counts how the atoms share the space.", "Our own script averages the atoms' charges, and gives any maximum of the density on a bond between two like atoms of a non-metal or metalloid to those atoms.", "Electrons between the atoms, as in an electride, count as an atom's unless the density has a maximum there.", "The values leave out spin–orbit coupling.", "The remaining notes are on the crystal's structure and ground state.", "r²SCAN can give a metal moments that are too large, or that the real one lacks, and can choose the wrong order."], "structure": {"cell": {"a": 3.793, "b": 3.856, "c": 4.007}, "sites": [["Hf", "1a", 0, 0, 0], ["Ni", "1g", 0, 0.5, 0.5], ["Rh", "1f", 0.5, 0.5, 0], ["Pt", "1d", 0.5, 0, 0.5]], "relaxed_in": "r²SCAN", "starting_structure": "a calculated one from the Alexandria database"}, "values": {"mean_charges_e": {"Hf": 1.82, "Ni": -0.09, "Rh": -0.65, "Pt": -1.08}, "mean_basin_volumes_Å3": {"Hf": 11.6, "Ni": 11.9, "Rh": 16.3, "Pt": 18.8}}, "ground_state": {"method": "r²SCAN", "program": "our DFT code", "energy_above_hull_meV_per_atom": 0, "magnetic_order": "ferromagnetic"}, "run_times": {"this_property": ["Our DFT code, r²SCAN single point with Bader charges (4 atoms, 3,456 k-points, spin-polarised): 52 s on 16 vCPUs (AMD EPYC)."]}}